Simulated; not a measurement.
{"formula": "V4O7", "space_group": "P-1", "property": "relaxed structure and ground state", "method": {"name": "RPBE", "program": "dft", "in_general": "The crystal is relaxed with density functional theory in a plane-wave PAW code, using RPBE, a GGA functional, with spin. DFT starts from a learned potential's guess (PET-MAD or PET-OMat) where that lies near the starting structure, and from the starting structure too where the guess goes far. A few collinear magnetic orders are tried wherever a moment survives, and the relaxation keeps the starting symmetry unless such an order lowers it. All this is at 0 K, for perfectly ordered crystals, without zero-point energy, spin–orbit coupling, a Hubbard U or long-range dispersion forces.", "caveats": ["The ground state's runs didn't search the filling of the open d or f shell, so a state of lower energy, perhaps with a gap, may have been missed."]}, "structure": {"cell": {"a": 5.598, "b": 6.871, "c": 7.114, "alpha": 64.25, "beta": 70.44, "gamma": 75.01}, "sites": [["V", "2i", 0.1816, 0.1031, 0.2587], ["V", "2i", 0.187, 0.0935, 0.7613], ["V", "2i", 0.2822, 0.6283, 0.5857], ["V", "2i", 0.2896, 0.6275, 0.0816], ["O", "2i", 0.0268, 0.1699, 0.0199], ["O", "2i", 0.0832, 0.3882, 0.2544], ["O", "2i", 0.1686, 0.7735, 0.298], ["O", "2i", 0.2041, 0.9474, 0.5646], ["O", "2i", 0.3534, 0.3334, 0.5939], ["O", "2i", 0.4032, 0.5334, 0.8388], ["O", "2i", 0.4732, 0.8986, 0.8585]], "relaxed_in": "RPBE", "starting_structure": "a measured one from the Crystallography Open Database", "before_relaxation": {"space_group": "P-1", "cell": {"a": 5.514, "b": 6.797, "c": 7.004, "alpha": 63.97, "beta": 70.7, "gamma": 75.46}, "sites": [["V", "2i", 0.1816, 0.0997, 0.2593], ["V", "2i", 0.1856, 0.104, 0.7573], ["V", "2i", 0.2655, 0.6385, 0.5852], ["V", "2i", 0.296, 0.6242, 0.0789], ["O", "2i", 0.0247, 0.1714, 0.0194], ["O", "2i", 0.092, 0.4056, 0.254], ["O", "2i", 0.1695, 0.7746, 0.2974], ["O", "2i", 0.2045, 0.95, 0.5675], ["O", "2i", 0.3571, 0.328, 0.5918], ["O", "2i", 0.3945, 0.5276, 0.8405], ["O", "2i", 0.4582, 0.8896, 0.8714]]}}, "values": {"volume_Å3_per_atom": 10.46, "density_g_per_cm3": 4.56, "formation_energy_eV_per_atom": -2.178, "band_gap_eV": 0.0, "magnetic_order": "ferromagnetic", "net_spin_moment_μB_per_formula_unit": 6.0, "largest_atomic_spin_moment_μB": 1.3}, "measured": ["Measured at an unlisted temperature: a = 5.514 Å, b = 6.797 Å, c = 7.004 Å, α = 63.97°, β = 70.70° and γ = 75.46° (Marezio et al., Journal of Solid State Chemistry 6, 419, 1973; COD 1528718). The relaxed volume is 4.2% larger. In the measured cell, the relaxed fractional coordinates put every atom within 0.14 Å of its measured place."], "notes_on_the_results": {"notes": ["Relaxed V₄O₇: space group P-1, 22 atoms in the primitive cell, 10.46 Å³ per atom, 4.56 g/cm³", "Neighbours: V1, V2, V3 and V4 have 6 O at 1.83 to 2.18 Å [VO₆ octahedron, uneven bonds, angles 77 to 107°]. O1 and O4 have 4 V at 1.99 to 2.13 Å. O2, O5, O6 and O7 have 3 V at 1.83 to 2.09 Å. O3 has 4 V at 2.03 to 2.18 Å. The shortest V–V distance is 2.79 Å.", "Formation energy: −2.178 eV per atom, from bcc V (space group Im-3m) and O₂ molecules.", "Magnetism: ferromagnetic, with a net moment of 6.00 μB per formula unit (μ₀M = 0.608 T). The moments within atomic spheres, whose radii are about 0.4 of each atom's shortest bond and so grow with it, are V1 1.07, V2 1.12, V3 1.30, V4 1.23, O1 −0.03, O2 −0.09, O4 −0.04, O5 −0.09, O6 −0.09, O7 −0.09 μB.", "This is the lowest state found from 46 collinear starts. On the structure relaxed from parallel spins, rougher runs with fewer k-points give the states these energies in meV per V, by the share of pairs that are opposed: parallel, 0; none of V4–V4 at 2.79 Å, none of V1–V2 at 2.81 Å, all of V3–V3 at 2.86 Å, none of V1–V3 at 2.96 Å, none of V1–V2 at 3.42 Å, none of V2–V3 at 3.45 Å and none of V3–V4 at 3.53 Å, +35; none of V4–V4 at 2.79 Å, all of V1–V2 at 2.81 Å, none of V3–V3 at 2.86 Å, all of V1–V3 at 2.96 Å, none of V1–V2 at 3.42 Å, none of V2–V3 at 3.45 Å and none of V3–V4 at 3.53 Å, +37; all of V4–V4 at 2.79 Å, none of V1–V2 at 2.81 Å, none of V3–V3 at 2.86 Å, none of V1–V3 at 2.96 Å, none of V1–V2 at 3.42 Å, none of V2–V3 at 3.45 Å and half of V3–V4 at 3.53 Å, +53. With each relaxed and with the full k-points, the best other state of short period lies 30 meV per V higher. An order that turns over less often, as with two layers up and two down, or unevenly, as with one spin in four, lies closer to parallel spins, at +23 meV per V with the full k-points, but isn't counted as the best other state. The list leaves out further states, from +45 up.", "Band gap (RPBE): none, so it is a metal. The density of states at the Fermi level, averaged over about 0.1 eV, is 0.49 per eV per atom. Its spin polarisation is 100%, in favour of the majority spin. It is a half-metal: the minority spin has a gap of 3.03 eV, with the Fermi level 2.60 eV above the gap's lower edge."]}, "run_times": {"this_calculation": ["The learned potential PET-OMat, first guess at the structure, which DFT may not use (22 atoms): 8 s on 4 vCPUs (Intel Xeon).", "RPBE single point, 2 runs (22 atoms): 9 s (96 k-points, light settings) and 32 s (48 k-points, spin-polarised) on 4 vCPUs (AMD EPYC).", "RPBE single point, 54 runs (spin-polarised): from 10 s (22 atoms, 96 k-points, light settings) to 13 min (44 atoms, 256 k-points) on 16 vCPUs, summing to 67 min.", "RPBE relaxation, 6 runs (spin-polarised): from 2.8 min (22 atoms, 175 k-points, 9 steps) to 29 min (44 atoms, 100 k-points, 12 steps) on 16 vCPUs, summing to 69 min.", "RPBE single point with band energies, 4 runs (22 atoms, 512 k-points, spin-polarised): from 60 s (bands at 15 k-points) to 2.4 min (bands at 267 k-points) on 16 vCPUs, summing to 6.4 min.", "Together these used 38 vCPU-hours."]}}